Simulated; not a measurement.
{"formula": "TiCu5Au6", "space_group": "Immm", "property": "relaxed structure and formation energy", "method": {"name": "r²SCAN", "program": "our DFT code", "known_error": "On alloys and other crystals with few anions or none in our tests, it missed measured formation enthalpies by 0.05 eV per atom and volumes by 1.5% on average. Its competing phases and elements may have used any of our builds. Put on one zero, their energies agreed within 0.13 meV per atom in nine of ten, but about one magnetic run in fifty ended in another state."}, "notes": ["The values with spin–orbit coupling rest on a further run, with no atom moved. All the others leave it out. In our tests on six compounds, our DFT code and VASP differed by 0.01 eV per atom on average in the coupling's effect on the formation energy.", "The hull is built from a list of measured and predicted phases of these elements, in the same method. Most of those were relaxed by a learned potential and then loosely by DFT, which in a few left the potential's cell as it was.", "In our tests the cohesive energies of 22 transition metals missed by 0.4 eV per atom on average, and a compound carries its elements' errors in proportion.", "The states at the Fermi level are averaged over about 0.1 eV.", "A label such as Cu1 counts that element's sites, in the structure's order.", "The formation energy is relative to ω-Ti (lower in r²SCAN than its usual form), fcc Cu and fcc Au.", "Our list of phases has no other structure of this formula, so none was compared."], "values": {"formation_energy_eV_per_atom": -0.117, "energy_above_hull_meV_per_atom": 45, "cohesive_energy_eV_per_atom": 3.84, "band_gap_eV": 0.0, "states_at_fermi_level_per_eV_per_atom": 0.4, "unenhanced_sommerfeld_coefficient_mJ_per_K2_per_mol_of_atoms": 0.94, "density_g_per_cm3": 14.38, "volume_Å3_per_atom": 14.89, "magnetic_order": "none", "formation_energy_with_spin_orbit_eV_per_atom": -0.134, "band_gap_with_spin_orbit_eV": 0.0, "states_at_fermi_level_with_spin_orbit_per_eV_per_atom": 0.38, "dimensions_of_bonding": 3, "is_polar": false, "nearest_neighbours_Å": {"Cu–Au": 2.64, "Ti–Au": 2.72}, "neighbours": {"Ti": "8 Au (4 at 2.72 and 4 at 2.74 Å) and 6 Cu (4 at 2.99 and 2 at 3.19 Å)", "Cu1": "8 Au (4 at 2.65 and 4 at 2.70 Å), 4 Cu at 3.07 Å and 2 Ti at 3.19 Å", "Cu2": "8 Au (2 at 2.64, 2 at 2.65 and 4 at 2.68 Å) and 6 Cu (2 at 3.07, 2 at 3.11 and 2 at 3.19 Å)", "Cu3": "8 Au (2 at 2.64, 4 at 2.71 and 2 at 2.72 Å), 2 Ti at 2.99 Å and 4 Cu (2 at 3.11 and 2 at 3.19 Å)", "Au1": "6 Cu (2 at 2.64 and 4 at 2.65 Å), 2 Ti at 2.74 Å and 5 Au (1 at 3.05 and 4 at 3.08 Å)", "Au2": "7 Cu at 2.64 to 2.72 Å, 1 Ti at 2.72 Å and 6 Au at 3.00 to 3.23 Å"}, "lowest_mixture_of_other_formulas": [{"formula": "CuAu", "space_group": "P4/mmm", "share_of_atoms": 0.583, "formation_energy_eV_per_atom": -0.055, "structure_is_from": "the Materials Project"}, {"formula": "TiAu2", "space_group": "Cmcm", "share_of_atoms": 0.25, "formation_energy_eV_per_atom": -0.489, "structure_is_from": "our own calculations"}, {"formula": "Cu3Au", "space_group": "Pm-3m", "share_of_atoms": 0.167, "formation_energy_eV_per_atom": -0.041, "structure_is_from": "the Materials Project"}], "energy_above_that_mixture_meV_per_atom": 45}, "structure": {"cell": {"a": 4.339, "b": 6.384, "c": 12.9}, "sites": [["Ti", "2a", 0, 0, 0], ["Cu", "2d", 0.5, 0, 0.5], ["Cu", "4i", 0, 0, 0.3317], ["Cu", "4j", 0.5, 0, 0.1591], ["Au", "4h", 0, 0.239, 0.5], ["Au", "8l", 0, 0.253, 0.1694]], "relaxed_in": "r²SCAN", "before_relaxation": {"source": "a calculated one from the Alexandria database", "space_group": "Immm", "cell": {"a": 4.302, "b": 6.74, "c": 12.779}, "sites": [["Ti", "2a", 0, 0, 0], ["Cu", "2d", 0.5, 0, 0.5], ["Cu", "4i", 0, 0, 0.3311], ["Cu", "4j", 0.5, 0, 0.1591], ["Au", "4h", 0, 0.2402, 0.5], ["Au", "8l", 0, 0.2524, 0.1687]]}}, "notes_on_the_results": {"notes": ["DFT reaches this structure both by itself and after a learned potential has taken the relaxation's first steps. No distortion of lower symmetry was looked for, except any that an order of spins or orbitals brings, so the crystal may be unstable against one.", "Weak moments appear on a coarse mesh of k-points, but not on the finest."]}, "run_times": {"relaxation_and_ground_state": ["The learned potential PET-MAD, first guess at the structure, which DFT may not use (12 atoms): 19 s on 4 vCPUs (AMD EPYC).", "Our DFT code, r²SCAN single point, 6 runs (12 atoms): from 14 s (192 k-points, light settings) to 35 s (480 k-points) on 4 vCPUs (Intel Xeon), summing to 2.1 min.", "Our DFT code, r²SCAN single point, 10 runs (spin-polarised): from 7 s (12 atoms, 256 k-points, light settings) to 70 s (24 atoms, 120 k-points, light settings) on 16 vCPUs, summing to 4.7 min.", "Our DFT code, r²SCAN relaxation, 2 runs (12 atoms, 192 k-points, 10 steps): 16 s and 94 s (spin-polarised) on 16 vCPUs.", "Our DFT code, r²SCAN relaxation (12 atoms, 96 k-points, 5 steps): 22 s on 4 vCPUs (Intel Xeon).", "Our DFT code, r²SCAN single point with band energies (12 atoms, 243 k-points, bands at 220 k-points): 28 s on 16 vCPUs (Intel Xeon).", "Our DFT code, r²SCAN single point with density of states (12 atoms, 135 k-points, 1,080-point k-mesh for the density of states): 19 s on 16 vCPUs (Intel Xeon).", "Our DFT code, r²SCAN+SOC single point with density of states (12 atoms, 135 k-points, 1,080-point k-mesh for the density of states): 87 s on 16 vCPUs (Intel Xeon).", "Together these used 2.5 vCPU-hours."]}}